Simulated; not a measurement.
{"material": "amorphous Zn₅₆Mg₂₀Sn₁₆Ga₈ oxide", "family": "amorphous oxide semiconductors", "design": {"base": "Zn", "second": "Sn", "second_percent": 16, "third": "Mg", "third_percent": 20, "fourth": "Ga", "fourth_percent": 8}, "nominal_atomic_percent": {"Ga": 3.64, "Mg": 9.09, "O": 54.55, "Sn": 7.27, "Zn": 25.45}, "method": "One cell of this glass, which learned potentials quenched from the melt and DFT then relaxed. One cell's values scatter about the glass's. Springs kept the hot anions from pairing. So fast a quench leaves more disorder than a real glass has, and the composition may really crystallise or unmix. VASP then calculated the cells in r²SCAN+rVV10 at one k-point, without spin. A cell counts as relaxed if no force is over 0.15 eV/Å. A learned potential proposes how the ions follow a strain or a field, and directions in which it slides are pinned. That can leave one cell's modulus a fifth too high. The moduli are Voigt's averages, an upper bound. Neighbours are counted within 1.32 times the cation's usual distance to its three nearest anions, and their means are over the cations. The mean bond length averages each kind of bond's median. The formation energy is from the elements' crystals and molecules, whose runs had their own cutoff and k-meshes, with no correction. The electrons' responses are plain r²SCAN's. The spectrum is of independent electrons on a finer mesh, with the empty bands raised by HSE06's shift. Tauc's line is fitted where α is 30,000 to 200,000 per cm, and no gap is given where it ends well below the cells' lowest transitions. The index is at 633 nm, from ε∞ in a finite field, with that spectrum's dispersion.", "check_against_measurements": {"summary": "Against measurements on dense films and bulk glasses of oxides and oxynitrides, this method's mean error, and its root-mean-square error in a change, were: density 1% low and 5% (45 cases); Young's modulus 18% low and 21% (29 cases); index 1% high and 3% (34 cases); dielectric constant κ 3% low and 37% (76 cases); Tauc gap 13% low and 23% (31 cases, and 1 with no value). Over amorphous materials of all sorts, they were 1% high and 2% for 50 bond lengths, and 1% high and 13% for 53 coordination numbers. No formation energy or thermal conductivity was compared.", "properties": {"density": {"bar": "met", "least_change_taken_as_resolved": "12%"}, "Young's modulus": {"bar": "missed, with an error in a change of 21% (23% among films), against a bar of 11% and 64% for predicting no change", "least_change_taken_as_resolved": "26%"}, "refractive index": {"bar": "missed, with an error in a change of 4.1% among films, against a bar of 3.5% and 19% for predicting no change", "least_change_taken_as_resolved": "7%"}, "dielectric constant κ": {"bar": "missed, with an error in a change of 37% (45% among films), against a bar of 15% and 90% for predicting no change", "least_change_taken_as_resolved": "57%"}, "mean bond length": {"bar": "missed, with an error in a change of 2.7% among films, against a bar of 2% and 22% for predicting no change", "least_change_taken_as_resolved": "4%"}, "mean coordination number": {"bar": "missed, with an error in a change of 13% (15% among films), against a bar of 10% and 69% for predicting no change", "least_change_taken_as_resolved": "17%"}}}, "atoms_in_the_cell": {"Ga": 4, "Mg": 9, "O": 54, "Sn": 7, "Zn": 25}, "density_g_per_cm3": 5.411, "youngs_modulus_gpa": 110.066, "mean_coordination": 4.578, "mean_bond_length_angstrom": 2.003, "formation_energy_ev_per_atom": -1.877, "bulk_modulus_gpa": 108.936, "shear_modulus_gpa": 41.328, "failures": [], "structure_from_the_learned_potential": {"cubic_cell_side_angstrom": 10.571, "positions_angstrom": {"Ga": [[5.773, 9.552, 0.954], [9.615, 5.742, 3.868], [2.106, 5.113, 4.358], [9.299, 10.507, 4.166]], "Mg": [[8.565, 0.429, 1.131], [3.185, 7.719, 10.443], [3.018, 10.104, 8.923], [1.329, 5.392, 9.608], [0.554, 0.481, 10.147], [7.872, 5.874, 9.444], [7.377, 6.428, 5.372], [4.481, 4.452, 9.369], [10.288, 4.709, 1.283]], "O": [[2.607, 2.466, 6.291], [2.803, 6.119, 2.86], [9.351, 1.309, 2.875], [7.245, 2.066, 8.349], [9.69, 8.405, 6.044], [7.419, 3.669, 0.293], [1.385, 1.206, 1.319], [3.564, 8.137, 8.522], [4.656, 10.569, 2.248], [3.106, 5.952, 5.86], [6.302, 2.181, 3.103], [6.39, 7.545, 6.692], [7.904, 2.799, 5.622], [1.575, 3.929, 1.256], [5.534, 5.086, 2.141], [2.261, 0.715, 3.913], [9.505, 9.141, 0.521], [6.639, 0.703, 0.371], [7.722, 6.676, 0.783], [3.49, 5.748, 0.056], [4.743, 7.993, 1.265], [7.211, 9.547, 2.255], [1.221, 7.158, 0.084], [4.265, 3.105, 0.468], [0.678, 9.64, 8.742], [8.074, 4.52, 8.038], [10.085, 2.598, 7.706], [0.694, 6.322, 4.593], [5.938, 5.143, 5.327], [9.034, 4.228, 2.819], [2.185, 8.68, 3.014], [5.866, 5.933, 9.312], [4.888, 3.54, 7.596], [1.908, 8.986, 6.027], [9.051, 5.498, 5.661], [10.234, 0.639, 5.638], [10.165, 6.488, 2.128], [2.07, 1.303, 9.164], [4.703, 0.793, 5.235], [9.513, 1.53, 10.402], [4.809, 8.656, 4.485], [8.813, 7.37, 8.559], [2.451, 4.145, 8.669], [8.026, 6.821, 3.599], [7.612, 10.502, 4.933], [6.168, 9.021, 9.758], [3.598, 3.828, 3.67], [8.129, 10.252, 7.825], [2.725, 9.643, 0.251], [4.718, 0.318, 8.242], [9.974, 4.683, 9.979], [0.856, 6.712, 8.124], [0.898, 3.571, 4.202], [9.942, 9.054, 3.293]], "Sn": [[10.38, 8.049, 9.548], [2.598, 10.394, 2.077], [6.583, 0.272, 8.94], [8.663, 7.975, 2.059], [5.995, 0.064, 3.825], [8.766, 3.074, 9.385], [3.527, 4.605, 1.691]], "Zn": [[5.47, 7.644, 8.458], [5.705, 6.481, 0.583], [0.675, 8.293, 4.591], [2.38, 7.442, 7.173], [4.011, 7.718, 3.019], [1.391, 2.642, 7.996], [4.859, 6.884, 5.603], [9.31, 3.882, 6.555], [7.993, 8.562, 7.044], [3.32, 9.863, 5.13], [2.442, 2.486, 0.033], [3.514, 2.114, 4.418], [8.38, 1.222, 6.667], [10.034, 6.642, 6.853], [4.366, 1.75, 7.114], [5.628, 4.013, 3.85], [0.583, 2.396, 2.619], [0.217, 9.794, 6.891], [1.315, 7.26, 2.029], [8.176, 2.669, 3.724], [3.278, 4.346, 6.901], [0.996, 1.936, 5.279], [7.508, 4.953, 1.774], [6.627, 3.864, 6.894], [6.055, 2.457, 1.052]]}}, "structure_relaxed_by_dft": {"cubic_cell_side_angstrom": 10.551, "positions_angstrom": {"Ga": [[5.753, 9.542, 0.95], [9.607, 5.724, 3.854], [2.106, 5.108, 4.352], [9.283, 10.475, 4.165]], "Mg": [[8.543, 0.43, 1.136], [3.188, 7.697, 10.424], [3.012, 10.072, 8.904], [1.32, 5.38, 9.579], [0.537, 0.486, 10.115], [7.857, 5.869, 9.414], [7.362, 6.409, 5.354], [4.483, 4.429, 9.356], [10.276, 4.705, 1.276]], "O": [[2.596, 2.472, 6.273], [2.796, 6.113, 2.848], [9.34, 1.302, 2.867], [7.219, 2.071, 8.328], [9.677, 8.394, 6.03], [7.399, 3.671, 0.279], [1.37, 1.195, 1.301], [3.561, 8.114, 8.508], [4.642, 0.003, 2.253], [3.096, 5.947, 5.856], [6.284, 2.17, 3.104], [6.386, 7.526, 6.673], [7.871, 2.799, 5.605], [1.571, 3.918, 1.261], [5.525, 5.065, 2.142], [2.244, 0.724, 3.904], [9.478, 9.129, 0.515], [6.624, 0.706, 0.373], [7.705, 6.667, 0.773], [3.51, 5.736, 0.061], [4.74, 7.972, 1.263], [7.198, 9.536, 2.259], [1.231, 7.135, 0.085], [4.251, 3.086, 0.478], [0.687, 9.612, 8.738], [8.069, 4.519, 8.013], [10.064, 2.592, 7.693], [0.699, 6.325, 4.583], [5.914, 5.137, 5.32], [9.021, 4.211, 2.802], [2.179, 8.67, 3.02], [5.86, 5.907, 9.272], [4.871, 3.529, 7.588], [1.906, 8.988, 6.034], [9.034, 5.482, 5.643], [10.205, 0.646, 5.636], [10.144, 6.479, 2.113], [2.065, 1.279, 9.13], [4.692, 0.795, 5.231], [9.481, 1.53, 10.38], [4.807, 8.642, 4.477], [8.797, 7.355, 8.531], [2.453, 4.118, 8.68], [8.003, 6.807, 3.587], [7.595, 10.468, 4.944], [6.172, 9.0, 9.735], [3.594, 3.825, 3.67], [8.142, 10.237, 7.83], [2.75, 9.613, 0.257], [4.71, 0.303, 8.228], [9.954, 4.681, 9.956], [0.852, 6.685, 8.107], [0.883, 3.577, 4.191], [9.931, 9.031, 3.275]], "Sn": [[10.358, 8.025, 9.537], [2.589, 10.38, 2.074], [6.576, 0.273, 8.923], [8.639, 7.963, 2.051], [5.98, 0.052, 3.829], [8.743, 3.075, 9.36], [3.522, 4.589, 1.696]], "Zn": [[5.468, 7.632, 8.438], [5.687, 6.455, 0.57], [0.687, 8.286, 4.589], [2.368, 7.429, 7.16], [4.002, 7.701, 3.013], [1.389, 2.627, 7.968], [4.846, 6.874, 5.586], [9.291, 3.863, 6.526], [7.974, 8.564, 7.014], [3.314, 9.854, 5.137], [2.437, 2.477, 0.013], [3.505, 2.112, 4.406], [8.348, 1.221, 6.651], [9.99, 6.622, 6.856], [4.349, 1.74, 7.105], [5.629, 3.99, 3.854], [0.578, 2.39, 2.603], [0.211, 9.791, 6.896], [1.318, 7.255, 2.025], [8.166, 2.662, 3.711], [3.27, 4.348, 6.896], [0.983, 1.939, 5.255], [7.492, 4.949, 1.771], [6.606, 3.865, 6.891], [6.045, 2.46, 1.055]]}}, "run_times": ["melt and quench on the learned potential PET-MAD-S 1.6 (with VASP's single points, to correct its pressure), 6 runs (97 to 101 atoms): 2,935 to 4,855 s each on 16 vCPUs (AMD EPYC).", "r²SCAN+rVV10 relaxation in VASP, 6 runs (97 to 101 atoms): 553 to 2,444 s each on 16 vCPUs (AMD EPYC, Intel Xeon).", "r²SCAN response to a field in VASP, 4 runs (97 to 101 atoms): 1,512 to 3,955 s each on 16 vCPUs (AMD EPYC, Intel Xeon).", "r²SCAN+rVV10 force constants in VASP, 4 runs (97 to 101 atoms): 1,316 to 3,368 s each on 16 vCPUs (AMD EPYC, Intel Xeon).", "r²SCAN+rVV10 elastic constants in VASP, 6 runs (97 to 101 atoms): 1,718 to 6,583 s each on 16 vCPUs (AMD EPYC, Intel Xeon).", "HSE06 levels in VASP, 4 runs (97 to 101 atoms): 204 to 368 s each on 16 vCPUs (AMD EPYC, Intel Xeon).", "r²SCAN optical spectrum in VASP, 4 runs (97 to 101 atoms): 1,208 to 2,367 s each on 16 vCPUs (AMD EPYC, Intel Xeon)."]}